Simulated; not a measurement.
{"formula": "MgZnSe2", "space_group": "Pmc2_1", "property": "point defect", "of": {"defect": "Se vacancy", "site": ["Se", "2a", 0, 0.1738, 0.3841]}, "method": {"name": "DD-RSH-CAM supercell at one k-point, with the atoms held where r²SCAN+rVV10 left them after a search in PBEsol, and corrected for its size", "program": "VASP 6.6.1, with our DFT code for the band gap and the permittivities, and pydefect 0.10.1 for the correction", "known_error": "Seven anion vacancies' levels were 0.2 eV from measured ones on average."}, "notes": ["Charges from +2 to −4 were calculated, in a supercell of 48 atoms whose images lie 9.8 Å apart. There, at one mean-value k-point, away from Γ, VASP relaxed 22 defect structures with PBEsol, and then, with r²SCAN+rVV10, the best at each charge that the defect held. A relaxation stops, often at its first step in the second functional, once it is predicted to gain under 4 meV more in the first or 8 meV in the second, and that gain is counted. One that runs out of steps may have up to 50 meV left. The size correction (after Kumagai and Oba) uses a static permittivity of 7.6 to 8.1 by axis. Of two sites it is on the one that is lowest at a charge of +2, by 0.23 eV in PBEsol. Its other charges were started only there, and on another site its levels may differ.", "Only the nearest neighbours are listed, so longer bonds may be left out.", "The remaining notes are on the crystal's structure and ground state.", "The gap in r²SCAN+rVV10 is typically 20 to 30% too narrow, by our tests."], "caution": "Some of these results are doubtful; see the notes after them.", "structure": {"cell": {"a": 4.081, "b": 7.11, "c": 6.685}, "sites": [["Mg", "2a", 0, 0.1706, 0], ["Zn", "2b", 0.5, 0.3363, 0.4994], ["Se", "2a", 0, 0.1738, 0.3841], ["Se", "2b", 0.5, 0.3436, 0.8662]], "relaxed_in": "r²SCAN+rVV10", "starting_structure": "a calculated one from the Alexandria database"}, "values": {"host_band_gap_eV": 3.8, "stable_charges": [2, 0, -1, -2], "transition_levels": [{"charges": "+2/0", "above_valence_band_eV": 2.2, "below_conduction_band_eV": 1.59}, {"charges": "0/-1", "above_valence_band_eV": 3.51, "below_conduction_band_eV": 0.29}, {"charges": "-1/-2", "above_valence_band_eV": 3.77, "below_conduction_band_eV": 0.03}]}, "ground_state": {"method": "r²SCAN+rVV10", "program": "our DFT code", "energy_above_hull_meV_per_atom": 27, "magnetic_order": "none"}, "notes_on_the_results": {"notes": ["VASP then ran DD-RSH-CAM on five of the defect's structures and on the perfect cell, with the atoms held. Those are the states that were stable in r²SCAN or might become so, and the hybrid hasn't tested any other charge. The valence-band top is the perfect cell's highest level, moved by r²SCAN's step from its k-point to the true top, and the gap of 3.8 eV is DD-RSH-CAM's by our DFT code. DD-RSH-CAM's share of exact exchange falls from 100% at short range to 19% at long range, which is the inverse of the crystal's electronic permittivity, and is half way between at 0.4 Å.", "As the Fermi level rises through the gap, the defect's charge goes from +2 to 0, then −1, then −2. (+2/0) lies 2.20 eV above the valence-band top and 1.59 eV below the conduction-band bottom. It takes more than one electron at once (negative U), and there the charge +1 lies 0.23 eV higher. (0/−1) lies 3.51 eV above the valence-band top and 0.29 eV below the conduction-band bottom. (−1/−2) lies 3.77 eV above the valence-band top and 0.03 eV below the conduction-band bottom.", "Counting from the valence-band top, the study from r²SCAN+rVV10's energies, in HSE06's gap of 3.0 eV, has (+2/0) at 1.65 eV; (0/−1) at 2.77 eV. That puts (+2/0) 1.35 eV and (0/−1) 0.23 eV below HSE06's conduction-band bottom.", "At a charge of +2, one Mg atom nearby moves 1.1 Å away from the site, and then has 4 Se at 2.47 to 2.90 Å, while one other Mg atom moves 0.7 Å away from the site. At a charge of 0, its 2 nearest Zn (at first 2.47 Å away) move about 0.3 Å inwards, and its 2 nearest Mg (at first 2.57 Å away) move about 0.35 Å inwards. At a charge of −1, with one unpaired electron and 53% of the atoms' spin on two Zn, its 2 nearest Zn (at first 2.47 Å away) move about 0.5 Å inwards, and its 2 nearest Mg (at first 2.57 Å away) move about 0.5 Å inwards. At a charge of −2, one Zn atom nearby moves 1.0 Å towards the site, and then has 3 Se at 2.60 to 3.14 Å and 1 Mg at 2.69 Å, while one other Zn atom moves 0.9 Å towards the site.", "That near the conduction-band bottom, and at so high a charge, (−1/−2) may not lie in the gap at all, given the error of the correction for the cell's size.", "Another form of this crystal is 3 meV per atom lower, so this one may be unstable to a distortion that this supercell can't hold."]}, "run_times": {"this_property": ["Our DFT code, r²SCAN DFPT permittivity and Born charges with their ground state (8 atoms, 90 k-points, further k-points of its own for the field's response): 32 s on 16 vCPUs (AMD EPYC).", "Our DFT code, RPA@r²SCAN dielectric matrix at one q-point with its ground state (8 atoms, 2 k-points, 809 empty bands, 150 eV screening cutoff): 14 s on 16 vCPUs (Intel Xeon).", "Our DFT code, DD-RSH-CAM single point (8 atoms, 54 k-points): 24 s on 16 vCPUs (AMD EPYC).", "Our DFT code, r²SCAN single point, 2 runs (8 atoms): 7 s (54 k-points) and 10 s (192 k-points) on 4 vCPUs (AMD EPYC).", "Our DFT code, r²SCAN single point with band energies, 2 runs (8 atoms, 54 k-points): 8 s (bands at 4 k-points) and 16 s (bands at 78 k-points) on 4 vCPUs (AMD EPYC).", "Our DFT code, HSE06 single point (8 atoms, 54 k-points): 43 s on 16 vCPUs (Intel Xeon).", "Our DFT code, r²SCAN single point with band energies (8 atoms, 108 k-points, bands at 4 k-points): 7 s on 4 vCPUs (AMD EPYC).", "Our DFT code, r²SCAN DFPT Γ-point phonons, permittivity and Born charges with their ground state (8 atoms, 90 k-points, further k-points of its own for the field's response): 95 s on 16 vCPUs (Intel Xeon).", "pydefect, finite-size charge corrections, 27 runs: 1 to 4 s each on 4 vCPUs, summing to 35 s.", "Its runs, timed or not, include those on the perfect crystal, and the semilocal search for the defect's structures."]}}